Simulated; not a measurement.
{"formula": "Ba8RhAg2Au", "space_group": "P2/m", "property": "plasma frequency and Fermi velocity", "method": {"name": "r²SCAN", "program": "The DFT code and BoltzTraP2 26.3.1", "known_error": "In our tests on 28 metals, its plasma frequencies missed the measured ones by 13% in the median and were mostly too high, most of all in the magnets Fe and FeSn, at 1.7 and 2.6 times the measured."}, "notes": ["BoltzTraP2 interpolated the bands from 792 irreducible k-points. The sums over the Fermi surface are at 300 K, without spin–orbit coupling. The plasma frequency is Drude's, unscreened. All electrons are taken to have one mean free path λ, which isn't calculated. Correlations that make electrons heavier are left out."], "structure": {"cell": {"a": 7.704, "b": 9.608, "c": 7.83, "beta": 89.89}, "sites": [["Ba", "2m", 0.2602, 0, 0.704], ["Ba", "2n", 0.2795, 0.5, 0.6859], ["Ba", "4o", 0.2081, 0.2354, 0.1755], ["Rh", "1a", 0, 0, 0], ["Ag", "2l", 0.5, 0.2423, 0.5], ["Au", "1b", 0, 0.5, 0]], "relaxed_in": "r²SCAN", "starting_structure": "a calculated one from the Alexandria database"}, "values": {"plasma_frequency_eV": 1.91, "rms_fermi_velocity_1e5_m_per_s": 3.22, "resistivity_times_mean_free_path_1e-16_ohm_m2": 45.4, "lowest_plasma_frequency_eV": 1.69, "highest_plasma_frequency_eV": 2.12, "resistivity_times_mean_free_path_along_best_axis_1e-16_ohm_m2": 37.3, "resistivity_times_mean_free_path_along_worst_axis_1e-16_ohm_m2": 61.5}, "ground_state": {"method": "r²SCAN", "program": "dft", "energy_above_hull_meV_per_atom": 26, "magnetic_order": "none"}, "notes_on_the_results": {"notes": ["The plasma frequency is 2.12 eV at 6° from [10−1], 1.91 at 5° from [101] and 1.69 along b, with a root mean square of 1.91. On their own k-mesh, these sums have 0.65 states per eV and atom at the Fermi level.", "The resistivity times λ is 37.3 × 10⁻¹⁶ Ω m² along [10−1], 43.5 along [101] and 61.5 along b, with a harmonic mean of 45.4."]}, "run_times": {"this_property": ["r²SCAN single point with band energies, 7 runs (12 atoms, 72 k-points): from 10 s (bands at 40 k-points) to 59 s (bands at 792 k-points) on 16 vCPUs (AMD EPYC), summing to 4.5 min.", "BoltzTraP2, band interpolation and Boltzmann transport, 4 runs (12 atoms, 7 bands): from 2 s (40 irreducible k-points) to 5 s (792 irreducible k-points) on 4 vCPUs (AMD EPYC), summing to 13 s.", "Together these used 73 vCPU-minutes."]}}